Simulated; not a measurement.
{"fragment": "CHC", "formula": "C2H", "face": "CsCl-type RuSi(110)", "about": "Part of a network of reactions for the thermal atomic layer deposition of RuSi on itself. The slab was cut from the crystal at rev-vdW-DF2's lattice (a = 2.931 Å), and is 6.3 Å thick, with its lowest 50% of atoms held and Ru and Si outermost. In rev-vdW-DF2 it had the lowest surface energy of 8 endings of 5 low-index faces that aren't polar, each in its smallest cell, at chemical potentials midway between those of the film's equilibria with its two neighbouring solids. In rev-vdW-DF2's tests of this slab with Cl, CO and an adatom, a finer k-mesh than the energies' moved an energy of adsorption by up to 0.03 eV (1.5%), a wider cell (where the site was the same) by 0.02 eV (1.1%), and more held layers by 0.04 eV (2.2%), where the percentages are of those energies' mean size. The film is taken to be this form of the crystal, though it may grow in another, or be amorphous.", "method": "Plane-wave PAW DFT. rev-vdW-DF2 made the structures and vibrations, from starts that learned potentials proposed, and r²SCAN+rVV10, optB88-vdW and RPBE are single points on those structures. optB88-vdW is close kin to rev-vdW-DF2, so their agreement shows little, and RPBE has no dispersion, so it binds large fragments too weakly. A star marks what is adsorbed. Each fragment is alone in its cell on a clean face, where a film that grows is crowded and rough. Energies are electronic, with no zero-point energy unless they say so. The slab is Ru32Si32, with its lowest 32 atoms held, in a cell of 0.97 nm² by 22.5 Å, with a dipole correction. Its k-mesh is 2×2 shifted for structures and 3×3 for energies, which are extrapolated from a Gaussian smearing of 0.2 eV. Each energy had a search for lower electronic states. rev-vdW-DF2's also tested for a magnet, and the other methods have spin only where it found one. Free molecules and solids were relaxed in rev-vdW-DF2 too, in cells and meshes of their own, and each method has one cutoff for them and the slab. Atoms count as bonded within 1.22 times the sum of their covalent radii plus 0.1 Å, and hollows of different stacking aren't told apart. Wavenumbers are with the slab held still, so by the reduced mass the stretch of a bond to one of its atoms is too low, by up to about half where that atom is much the lighter.", "search": "The learned potential PET-MAD relaxed 40 starts, which were made by docking it at random sites. It then tried 16 changes to the lowest. Another learned potential relaxed 96 more starts. DFT relaxed 2 of the proposed structures.", "known_errors": ["Against 9 binding energies of H, O and small molecules on Ru, Rh and Ir, derived from measurements, the mean absolute error was 0.33 eV (29% of the mean size) in rev-vdW-DF2, 0.49 (43%) in r²SCAN+rVV10, 0.33 (29%) in optB88-vdW and 0.29 (25%) in RPBE. In rev-vdW-DF2, all of them were too strong. RPBE's error is mostly that of NH₃ and two alkanes, which it binds too weakly or not at all. In rev-vdW-DF2, 7 differences between them of over 0.2 eV (0.61 on average) were 25% off, and 100% had the right sign. So rev-vdW-DF2 missed our pass mark (0.2 eV and 25%, with differences under 50% off and 85% right in sign). Trends between faces are barely tested. No measured case had a halogen, a precursor or a large ligand, or was on Mo or a compound.", "A random 75 early fragments were searched again, about three times as hard and from another seed. In rev-vdW-DF2 that found a state over 0.1 eV lower (3% of a mean formation energy) in 6 of them, by at most 0.8 eV. The larger ones among them had had about 50 to 65 starts on PET-MAD, where later ones have 112."], "formation_energy_eV": {"reaction": "2 CH4(g) → CHC* + 3.5 H2(g)", "rev-vdW-DF2": 3.24, "r²SCAN+rVV10": 3.53, "optB88-vdW": 3.3, "RPBE": 3.97, "range": "0.73 eV, 21% of their mean size (0.29 eV without RPBE)", "signs": "agree"}, "in_rev-vdW-DF2": {"bonded": "C to 2 Ru and 1 Si; C to 2 Ru", "bonds_to_the_slab_Å": {"C1–Si(s)": [1.8], "C1–Ru(s)": [2.2, 2.2], "C2–Ru(s)": [2.25, 2.25]}, "own_bonds_Å": {"C1–C2": 1.32, "C2–H3": 1.09}, "bader_charge_e": -1.14, "bader_charges_e": {"C1": -0.99, "C2": -0.28, "H3": 0.13}, "work_function_eV": {"clean": 5.14, "with_it": 4.87}, "d_band_centre_of_the_bonded_atoms_when_clean_eV": -1.33, "largest_move_of_a_slab_atom_Å": 0.3, "wavenumbers_cm-1": "178 287 330 419 498 670 840 1548 3155", "poses_and_their_eV_above_it_on_the_structures_mesh": [["C to 2 Ru and 1 Si; C to 2 Ru", 0.0], ["C to 2 Ru and 1 Si; C to 1 Ru and 1 Si", 0.53]], "structure_Å": "C1 0.00 0.00 1.19; C2 -1.01 0.71 1.67; H3 -1.42 1.00 2.63; Si(s) 1.13 -0.80 0.03; Ru(s) -0.10 1.78 -0.09; Ru(s) -1.71 -0.50 -0.09"}, "run_times": ["a search for a fragment's poses with the learned potential PET-MAD (67 atoms): 129 s on 16 vCPUs (AMD EPYC).", "relaxations with a learned potential, and not DFT (67 atoms): 13 s on one shared H100.", "rev-vdW-DF2 relaxation of a slab, 3 runs (64 to 67 atoms): 22 to 98 s each on 16 vCPUs (AMD EPYC, Intel Xeon).", "rev-vdW-DF2 single point on a slab, with a search for lower electronic states, 3 runs (64 to 67 atoms): 13 to 133 s each on 16 vCPUs (AMD EPYC).", "r²SCAN+rVV10 single point on a slab, with a search for lower electronic states, 2 runs (64 to 67 atoms): 57 to 152 s each on 16 vCPUs (AMD EPYC).", "optB88-vdW single point on a slab, with a search for lower electronic states, 2 runs (64 to 67 atoms): 25 to 52 s each on 16 vCPUs (AMD EPYC, Intel Xeon).", "RPBE single point on a slab, with a search for lower electronic states, 2 runs (64 to 67 atoms): 15 to 67 s each on 16 vCPUs (AMD EPYC, Intel Xeon).", "rev-vdW-DF2 force constants of an adsorbate by finite differences in the DFT code (67 atoms): 166 s on 16 vCPUs (AMD EPYC)."]}